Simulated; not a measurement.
{"series": "The Si–Y system: Hall coefficients", "what_changes": "the structure, and the share of Y where the formulas differ", "about": "These values are gathered from the members' own records, and the series may have further members that aren't given here. A pair of members is compared in the methods that have both. The methods disagree on it if two put it in opposite orders, each by more than any stated margin, and it's otherwise too close to tell if one is within that margin. Signs are counted likewise. A percentage is null where the mean size is within the margin. Agreement between methods doesn't show that they're right.", "quantities": [{"quantity": "the mean weak-field Hall coefficient at 295 K, for equal mean free paths, in 1e-10 m³/C", "methods_and_checks": ["Plane-wave PAW DFT, on perfect crystals at zero pressure, some of which may really be disordered, or stable only at another pressure or temperature. The main method is r²SCAN. Every method takes the main one's 0 K lattice. The transport is semiclassical, and the scattering isn't calculated: all states are assumed to have equal paths. The mean is a third of the Hall tensor's trace, and is negative for electrons. Our Hall coefficients missed their lab check, which was fixed beforehand for equal paths. In 15 nonmagnetic compounds at room temperature, two of them silicides and none an aluminide, the main method's differed from the measured ones by a median 59%, with one sign wrong, and 5 of 14 elements' signs were wrong too. For equal times the compounds' differed by 57%, with no sign wrong. With the phonons' own scattering they differed by 39%, with no sign wrong, in the 14 that gave a value. Most of the measurements are of films or were read off figures, and three doubtful ones were left out. Other studies of three of our worst misses, which we looked for only afterwards, differ from those used by up to tenfold and lie nearer to ours, so these figures may overstate our errors up to twofold."], "members": [{"member": "YSi2 (I4_1/amd)", "note": "In HSE06 the program warned of a possible lower state, with a gap or unpaired spins, though true metals can get that warning too. None was searched for.", "r²SCAN": -2.1, "PBEsol": -2.98, "LAK": -1.1, "HSE06": -2.04, "r²SCAN with spin–orbit coupling": -2.1}, {"member": "YSi2 (P6/mmm)", "note": "Its lattice has imaginary harmonic phonons at 295 K in r²SCAN, PBEsol and RPBE, of up to 5.3i meV. Whether the real crystal keeps this structure wasn't calculated. In r²SCAN, PBEsol and RPBE the program warned that its phonons hadn't converged with their meshes. The mean Hall coefficient's sign depends on the scattering: r²SCAN's for equal paths is the opposite of that for equal times, and so may be wrong. In r²SCAN its bands' parts of the mean Hall coefficient for equal paths nearly cancel, so unequal scattering could change even its sign.", "r²SCAN": 0.07, "PBEsol": 0.026, "LAK": 0.431, "HSE06": 0.331, "r²SCAN with spin–orbit coupling": 0.071}, {"member": "YSi (Cmcm)", "note": "In HSE06 the program warned of a possible lower state, with a gap or unpaired spins, though true metals can get that warning too. None was searched for. In r²SCAN its ρλ differs 7.2-fold between directions, so a polycrystal's Hall coefficient can lie far from this mean.", "r²SCAN": 1.22, "PBEsol": 0.626, "LAK": 1.28, "HSE06": 1.02, "r²SCAN with spin–orbit coupling": 1.25}, {"member": "Y5Si3 (P6_3/mcm)", "note": "In HSE06 the program warned of a possible lower state, with a gap or unpaired spins, though true metals can get that warning too. None was searched for.", "r²SCAN": -15.9, "PBEsol": -15.4, "LAK": -15.2, "HSE06": -14.3, "r²SCAN with spin–orbit coupling": -16.1}], "agreement": {"margin": 0.05, "all methods": {"on_each_member's_sign": {"agree": 3, "disagree": 0, "too_close_to_tell": 1}, "on_each_pair's_order": {"agree": 6, "disagree": 0}}, "PBEsol against r²SCAN": {"on_each_member's_sign": {"agree": 3, "disagree": 0, "too_close_to_tell": 1}, "on_each_pair's_order": {"agree": 6, "disagree": 0}, "mean_difference": -0.254, "mean_absolute_difference_as_percent_of_the_mean_size": 10.5, "mean_absolute_difference_in_changes_between_members_as_percent_of_their_mean_size": 8.8}, "LAK against r²SCAN": {"on_each_member's_sign": {"agree": 4, "disagree": 0}, "on_each_pair's_order": {"agree": 6, "disagree": 0}, "mean_difference": 0.53, "mean_absolute_difference_as_percent_of_the_mean_size": 11.0, "mean_absolute_difference_in_changes_between_members_as_percent_of_their_mean_size": 5.9}, "HSE06 against r²SCAN": {"on_each_member's_sign": {"agree": 4, "disagree": 0}, "on_each_pair's_order": {"agree": 6, "disagree": 0}, "mean_difference": 0.43, "mean_absolute_difference_as_percent_of_the_mean_size": 11.0, "mean_absolute_difference_in_changes_between_members_as_percent_of_their_mean_size": 10.5}, "r²SCAN with spin–orbit coupling against r²SCAN": {"on_each_member's_sign": {"agree": 4, "disagree": 0}, "on_each_pair's_order": {"agree": 6, "disagree": 0}, "mean_difference": -0.0423, "mean_absolute_difference_as_percent_of_the_mean_size": 1.2, "mean_absolute_difference_in_changes_between_members_as_percent_of_their_mean_size": 1.3}}}, {"quantity": "the mean weak-field Hall coefficient at 295 K, for equal relaxation times, in 1e-10 m³/C", "methods_and_checks": ["Plane-wave PAW DFT, on perfect crystals at zero pressure, some of which may really be disordered, or stable only at another pressure or temperature. The main method is r²SCAN. Every method takes the main one's 0 K lattice. The transport is semiclassical, and the scattering isn't calculated: all states are assumed to have equal times. The mean is a third of the Hall tensor's trace, and is negative for electrons. Our Hall coefficients missed their lab check, which was fixed beforehand for equal paths. In 15 nonmagnetic compounds at room temperature, two of them silicides and none an aluminide, the main method's differed from the measured ones by a median 59%, with one sign wrong, and 5 of 14 elements' signs were wrong too. For equal times the compounds' differed by 57%, with no sign wrong. With the phonons' own scattering they differed by 39%, with no sign wrong, in the 14 that gave a value. Most of the measurements are of films or were read off figures, and three doubtful ones were left out. Other studies of three of our worst misses, which we looked for only afterwards, differ from those used by up to tenfold and lie nearer to ours, so these figures may overstate our errors up to twofold."], "members": [{"member": "YSi2 (I4_1/amd)", "note": "In HSE06 the program warned of a possible lower state, with a gap or unpaired spins, though true metals can get that warning too. None was searched for.", "r²SCAN": -1.34, "PBEsol": -1.99, "LAK": -0.571, "HSE06": -1.14, "r²SCAN with spin–orbit coupling": -1.34}, {"member": "YSi2 (P6/mmm)", "note": "Its lattice has imaginary harmonic phonons at 295 K in r²SCAN, PBEsol and RPBE, of up to 5.3i meV. Whether the real crystal keeps this structure wasn't calculated. In r²SCAN, PBEsol and RPBE the program warned that its phonons hadn't converged with their meshes. The mean Hall coefficient's sign depends on the scattering: r²SCAN's for equal paths is the opposite of that for equal times, and so may be wrong. In r²SCAN its bands' parts of the mean Hall coefficient for equal paths nearly cancel, so unequal scattering could change even its sign.", "r²SCAN": -0.359, "PBEsol": -0.51, "LAK": -0.106, "HSE06": -0.202, "r²SCAN with spin–orbit coupling": -0.364}, {"member": "YSi (Cmcm)", "note": "In HSE06 the program warned of a possible lower state, with a gap or unpaired spins, though true metals can get that warning too. None was searched for. In r²SCAN its ρλ differs 7.2-fold between directions, so a polycrystal's Hall coefficient can lie far from this mean.", "r²SCAN": 4.44, "PBEsol": 3.81, "LAK": 4.5, "HSE06": 4.26, "r²SCAN with spin–orbit coupling": 4.44}, {"member": "Y5Si3 (P6_3/mcm)", "note": "In HSE06 the program warned of a possible lower state, with a gap or unpaired spins, though true metals can get that warning too. None was searched for.", "r²SCAN": -22.7, "PBEsol": -26.9, "LAK": -19.6, "HSE06": -17.0, "r²SCAN with spin–orbit coupling": -23.8}], "agreement": {"margin": 0.05, "all methods": {"on_each_member's_sign": {"agree": 4, "disagree": 0}, "on_each_pair's_order": {"agree": 6, "disagree": 0}}, "PBEsol against r²SCAN": {"on_each_member's_sign": {"agree": 4, "disagree": 0}, "on_each_pair's_order": {"agree": 6, "disagree": 0}, "mean_difference": -1.41, "mean_absolute_difference_as_percent_of_the_mean_size": 19.5, "mean_absolute_difference_in_changes_between_members_as_percent_of_their_mean_size": 14.8}, "LAK against r²SCAN": {"on_each_member's_sign": {"agree": 4, "disagree": 0}, "on_each_pair's_order": {"agree": 6, "disagree": 0}, "mean_difference": 1.05, "mean_absolute_difference_as_percent_of_the_mean_size": 14.5, "mean_absolute_difference_in_changes_between_members_as_percent_of_their_mean_size": 11.7}, "HSE06 against r²SCAN": {"on_each_member's_sign": {"agree": 4, "disagree": 0}, "on_each_pair's_order": {"agree": 6, "disagree": 0}, "mean_difference": 1.47, "mean_absolute_difference_as_percent_of_the_mean_size": 21.6, "mean_absolute_difference_in_changes_between_members_as_percent_of_their_mean_size": 21.5}, "r²SCAN with spin–orbit coupling against r²SCAN": {"on_each_member's_sign": {"agree": 4, "disagree": 0}, "on_each_pair's_order": {"agree": 6, "disagree": 0}, "mean_difference": -0.276, "mean_absolute_difference_as_percent_of_the_mean_size": 3.8, "mean_absolute_difference_in_changes_between_members_as_percent_of_their_mean_size": 4.0}}}, {"quantity": "the transverse magnetoresistance at 295 K, in 10 T and for a path of 10 nm, in %", "methods_and_checks": ["Plane-wave PAW DFT, on perfect crystals at zero pressure, some of which may really be disordered, or stable only at another pressure or temperature. The main method is r²SCAN. Every method takes the main one's 0 K lattice. The transport is semiclassical, and the scattering isn't calculated: all states are assumed to have equal paths. It's a mean over three axes at right angles, and has no lab check."], "members": [{"member": "YSi2 (I4_1/amd)", "note": "In HSE06 the program warned of a possible lower state, with a gap or unpaired spins, though true metals can get that warning too. None was searched for.", "r²SCAN": 2.1, "PBEsol": 1.9, "LAK": 2.2, "HSE06": 2.2, "r²SCAN with spin–orbit coupling": 2.0}, {"member": "YSi2 (P6/mmm)", "note": "Its lattice has imaginary harmonic phonons at 295 K in r²SCAN, PBEsol and RPBE, of up to 5.3i meV. Whether the real crystal keeps this structure wasn't calculated. In r²SCAN, PBEsol and RPBE the program warned that its phonons hadn't converged with their meshes.", "r²SCAN": 1.2, "PBEsol": 1.2, "LAK": 1.2, "HSE06": 1.2, "r²SCAN with spin–orbit coupling": 1.2}, {"member": "YSi (Cmcm)", "note": "In HSE06 the program warned of a possible lower state, with a gap or unpaired spins, though true metals can get that warning too. None was searched for.", "r²SCAN": 0.64, "PBEsol": 0.64, "LAK": 0.64, "HSE06": 0.63, "r²SCAN with spin–orbit coupling": 0.78}, {"member": "Y5Si3 (P6_3/mcm)", "note": "In HSE06 the program warned of a possible lower state, with a gap or unpaired spins, though true metals can get that warning too. None was searched for.", "r²SCAN": 2.0, "PBEsol": 2.4, "LAK": 2.0, "HSE06": 2.1, "r²SCAN with spin–orbit coupling": 2.1}], "agreement": {"margin": 0.01, "all methods": {"on_each_member's_sign": {"agree": 4, "disagree": 0}, "on_each_pair's_order": {"agree": 5, "disagree": 1}}, "PBEsol against r²SCAN": {"on_each_member's_sign": {"agree": 4, "disagree": 0}, "on_each_pair's_order": {"agree": 5, "disagree": 1}, "mean_difference": 0.05, "mean_absolute_difference_as_percent_of_the_mean_size": 10.1, "mean_absolute_difference_in_changes_between_members_as_percent_of_their_mean_size": 34.7}, "LAK against r²SCAN": {"on_each_member's_sign": {"agree": 4, "disagree": 0}, "on_each_pair's_order": {"agree": 6, "disagree": 0}, "mean_difference": 0.025, "mean_absolute_difference_as_percent_of_the_mean_size": 1.7, "mean_absolute_difference_in_changes_between_members_as_percent_of_their_mean_size": 5.8}, "HSE06 against r²SCAN": {"on_each_member's_sign": {"agree": 4, "disagree": 0}, "on_each_pair's_order": {"agree": 6, "disagree": 0}, "mean_difference": 0.0475, "mean_absolute_difference_as_percent_of_the_mean_size": 3.5, "mean_absolute_difference_in_changes_between_members_as_percent_of_their_mean_size": 8.3}, "r²SCAN with spin–orbit coupling against r²SCAN": {"on_each_member's_sign": {"agree": 4, "disagree": 0}, "on_each_pair's_order": {"agree": 5, "disagree": 1}, "mean_difference": 0.035, "mean_absolute_difference_as_percent_of_the_mean_size": 5.7, "mean_absolute_difference_in_changes_between_members_as_percent_of_their_mean_size": 15.8}}}]}